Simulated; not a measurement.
{"formula": "SrCa2Zn2Ga2", "space_group": "R-3m", "property": "electric field gradients and quadrupole couplings", "method": {"name": "r²SCAN", "program": "dft", "known_error": "In our tests on 74 crystals, 83 quadrupole couplings of various elements lay typically 10% from the measured ones, and within 25% four times in five, though small ones can be far off."}, "notes": ["The gradients are for atoms at rest. Vzz is the tensor's principal value of largest size. A coupling is the size of eQVzz/h, for the isotope's tabulated quadrupole moment Q (Stone, IAEA, INDC(NDS)-0833, 2021)."], "caution": "Some of these results are doubtful; see the notes after them.", "values": {"sites": {"Sr": {"Vzz_1e21_V_per_m2": -2.15, "asymmetry": 0.0, "isotope": "87Sr", "quadrupole_coupling_size_MHz": 15.8, "highest_NQR_line_MHz": 2.64}, "Ca": {"Vzz_1e21_V_per_m2": 2.1, "asymmetry": 0.0, "isotope": "43Ca", "quadrupole_coupling_size_MHz": 2.07, "highest_NQR_line_MHz": 0.444}, "Zn": {"Vzz_1e21_V_per_m2": 9.08, "asymmetry": 0.0, "isotope": "67Zn", "quadrupole_coupling_size_MHz": 26.8, "highest_NQR_line_MHz": 8.04}, "Ga": {"Vzz_1e21_V_per_m2": 3.83, "asymmetry": 0.0, "Vzz_axis": "along c", "isotope": "69Ga", "quadrupole_coupling_size_MHz": 15.9, "highest_NQR_line_MHz": 7.93}}}, "structure": {"cell": {"a": 4.529, "c": 30.223}, "sites": [["Sr", "3a", 0, 0, 0], ["Ca", "6c", 0, 0, 0.1256], ["Zn", "6c", 0, 0, 0.4068], ["Ga", "6c", 0, 0, 0.257]], "relaxed_in": "r²SCAN", "starting_structure": "a calculated one from the Alexandria database"}, "ground_state": {"method": "r²SCAN", "program": "dft", "energy_above_hull_meV_per_atom": 20, "magnetic_order": "none"}, "notes_on_the_results": {"notes": ["By Löwdin's projections, Ga's p orbital along the axis of Vzz holds 1.08 electrons, and the two across it 1.06 each on average. These counts move charge from anions to cations, so they compare only between sites with like neighbours, and to about 0.03 electron. In our tests an imbalance of under 0.2 electron followed the gradient poorly.", "At Sr, Ca and Zn, a coarser mesh of k-points may change the gradient by up to a quarter, or by 0.04 × 10²¹ V/m² where it is small."]}, "run_times": {"this_property": ["r²SCAN single point with electric field gradients, 2 runs (7 atoms): 8 s (1,323 k-points) and 12 s (2,700 k-points) on 16 vCPUs (AMD EPYC).", "r²SCAN single point (7 atoms, 578 k-points): 16 s on 4 vCPUs (AMD EPYC).", "Together these used 6.4 vCPU-minutes."]}}